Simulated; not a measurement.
{"formula": "C8H7KO2Se", "space_group": "P2_1/c", "property": "refractive index and optical absorption", "method": {"name": "r²SCAN+rVV10 by independent particles, moved to HSE06's gap, without excitons, local fields, phonons or spin–orbit coupling", "program": "dft", "known_error": "In our tests on 54 crystals with direct gaps over 1.2 eV, it missed the refractive index measured below the gap by 3% on average, while Abbe numbers were about a quarter too high, and absorption near the edge was often only half the measured."}, "notes": ["Local fields would lower the index and the absorption most for light polarised perpendicular to its layers. In our tests on four layered semiconductors, that index less the one within the layers was 0.2 to 0.6 too high, so a large birefringence may be half the real one, and a small one many times too small or of the wrong sign.", "The onsets share the error of HSE06's gap. In our tests on 150 semiconductors to which it gave 1 to 4 eV, HSE06 missed the measured gap by 0.3 eV on average, and was up to about 1 eV too narrow in ionic ones.", "Coordinates of k are in the reciprocal axes of the conventional cell.", "The remaining notes are on the crystal's structure and ground state.", "The gap in r²SCAN+rVV10 is typically 20 to 30% too narrow, by our tests."], "structure": {"cell": {"a": 15.015, "b": 6.972, "c": 8.417, "beta": 100.48}, "sites": [["K", "4e", 0.0632, 0.1215, 0.313], ["H", "4e", 0.2427, 0.1272, 0.1721], ["H", "4e", 0.2654, 0.654, 0.4137], ["H", "4e", 0.3385, 0.2223, 0.3059], ["H", "4e", 0.3347, 0.5266, 0.7492], ["H", "4e", 0.431, 0.0773, 0.4933], ["H", "4e", 0.4337, 0.6266, 0.4749], ["H", "4e", 0.5154, 0.5097, 0.262], ["C", "4e", 0.1531, 0.5793, 0.1327], ["C", "4e", 0.2544, 0.5628, 0.1693], ["C", "4e", 0.2952, 0.0971, 0.2761], ["C", "4e", 0.3009, 0.0046, 0.55], ["C", "4e", 0.3027, 0.6061, 0.3221], ["C", "4e", 0.3948, 0.0236, 0.584], ["C", "4e", 0.3967, 0.5887, 0.3562], ["C", "4e", 0.4423, 0.5244, 0.2369], ["O", "4e", 0.1065, 0.0584, 0.6611], ["O", "4e", 0.2489, 0.0514, 0.4055], ["Se", "4e", 0.1055, 0.6902, 0.5367]], "relaxed_in": "r²SCAN+rVV10", "starting_structure": "a measured one from the Crystallography Open Database"}, "values": {"refractive_index_at_long_wavelengths": 1.81, "electronic_permittivity": 3.29, "refractive_index_at_589_nm": 1.87, "refractive_index_at_589_nm_by_polarisation": {"along b": 1.83, "at 25° from c": 1.84, "at 36° from a": 1.95}, "birefringence_at_long_wavelengths": 0.108, "birefringence_at_589_nm": 0.118, "abbe_number": 19, "onset_of_direct_absorption_at_1_per_μm_eV": 3.95, "onset_above_band_gap_eV": 0.08, "onset_of_direct_absorption_at_10_per_μm_eV": 4.33, "direct_absorption_at_589_nm_per_μm": 0, "efficiency_of_an_ideal_solar_cell_0.5_μm_thick_by_direct_absorption_percent": 0.1}, "ground_state": {"method": "r²SCAN+rVV10", "program": "dft", "energy_above_hull_meV_per_atom": 214, "magnetic_order": "none"}, "notes_on_the_results": {"notes": ["Every transition is moved up by 0.86 eV, which makes the least direct gap 3.91 eV, as in HSE06. The band gap in HSE06 is 3.88 eV, and without phonons nothing is absorbed between the two.", "The transition across r²SCAN+rVV10's least direct gap, at a point near k = (0.27, 0, −0.09), is weak: its Kane energy 2|p|²/m is 0.01 eV, as a mean over polarisations. The first transition at that point whose mean Kane energy is 1 eV or more lies 0.62 eV higher.", "The polarisations' onsets lie close together: their spread, from where one reaches 1 per μm to where all do, is 0.05 eV.", "Up to 11 eV, the mean ε₂, smoothed by 0.1 eV, has 7 peaks, of which the lowest in energy and the most prominent are 3.2 at 4.5 eV, 4.0 at 5.9 eV, 3.2 at 6.7 eV and 2.3 at 9.1 eV."]}, "run_times": {"this_property": ["HSE06 single point with band energies (76 atoms, 9 k-points, bands at 9 k-points): 52 s on 32 vCPUs (AMD EPYC).", "r²SCAN+rVV10 single point with independent-particle optics (76 atoms, 24 k-points, 350 bands, k·p interpolation between the k-points): 55 s on 16 vCPUs (AMD EPYC).", "r²SCAN+rVV10 single point with independent-particle optics (76 atoms, 24 k-points, 1 k-point for the optics, 110 empty bands): 50 s on 16 vCPUs (AMD EPYC).", "Together these used 56 vCPU-minutes."]}}